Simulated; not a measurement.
{"formula": "HgC4N3H5Cl2", "space_group": "P2_1/m", "property": "surface energy and band edges", "of": {"face": "(0 1 1)", "terminations": ["H (out of NH2), with H (out of HCl2) at 0.13 Å, 2 C (out of C3N) at 0.93 Å, CNH (out of HgC2N2H2) at 2.05 Å, CN (out of C3N) at 3.12 Å, Cl (out of HCl2) at 3.95 Å, NH (out of NH2) at 4.16 Å and H at 4.91 Å beneath it as cut", "H (out of NH2), with HCl (out of HCl2) at 0.14 Å, 2 C (out of C3N) at 0.93 Å, HgCNH (out of HgC2N2H2) at 2.05 Å, CN (out of C3N) at 3.12 Å, 2 Cl (out of HCl2) at 3.97 Å, NH (out of NH2) at 4.16 Å and H at 4.91 Å beneath it as cut"]}, "method": {"name": "r²SCAN+rVV10 on a slab, with HSE06 for the band edges that are marked so", "program": "dft", "known_error": "In our tests on ten faces, ionisation energies were on average 0.4 eV off in HSE06 and 0.8 in r²SCAN, and up to 1.1 and 1.7 too low (MgO), and seven faces' affinities 0.3 and 0.4 eV off on average, and up to 0.9 and 1.2; the surface energy is untested."}, "notes": ["Layers, chains or molecules can stay where the learned potential left them, with forces under the limit, so the outer atoms' moves are unsure.", "The cut isn't flat, but goes round some atoms.", "The cut breaks 1.7 Hg–N (2.54 Å) bonds per nm², besides 1.7 H–Cl (2.24 Å) contacts, for the two new faces together.", "The slab's two sides differ, so its energy and stress are their means, and any pair of numbers is in the order of the terminations.", "The slab is bare and stoichiometric. A learned potential (PET-OMat) chose its cut and starting positions, from which r²SCAN+rVV10 relaxed it, with its middle held. A reconstruction may have been missed.", "The values leave out spin–orbit coupling.", "The remaining notes are on the crystal's structure and ground state.", "The gap in r²SCAN+rVV10 is typically 20 to 30% too narrow, by our tests."], "values": {"mean_surface_energy_J_per_m2": 0.24, "ionisation_energy_eV": [5.57, 5.87], "electron_affinity_eV": [2.71, 3.01], "ionisation_energy_hse06_eV": [6.07, 6.37], "electron_affinity_hse06_eV": [2.34, 2.64], "mean_tensile_surface_stress_averaged_over_directions_N_per_m": -0.1, "outer_atoms_move_out_from_slab_middle_A": [{"H": -0.04}, {"H": 0.0}]}, "structure": {"cell": {"a": 3.756, "b": 13.801, "c": 7.025, "beta": 96.64}, "sites": [["Hg", "2a", 0, 0, 0], ["C", "2e", 0.0674, 0.25, 0.083], ["C", "2e", 0.8635, 0.25, 0.4391], ["C", "4f", 0.0861, 0.6646, 0.6581], ["N", "2e", 0.1791, 0.25, 0.9094], ["N", "4f", 0.012, 0.1636, 0.1656], ["H", "2e", 0.7842, 0.25, 0.582], ["H", "4f", 0.128, 0.5946, 0.5943], ["H", "4f", 0.2663, 0.1872, 0.8559], ["Cl", "4f", 0.4781, 0.555, 0.2532]], "relaxed_in": "r²SCAN+rVV10", "starting_structure": "a measured one from the Crystallography Open Database", "slab": {"atoms": 90, "thickness_A": 18.7, "surface_cell": {"a": 3.76, "b": 15.49, "gamma": 93.0}}}, "ground_state": {"method": "r²SCAN+rVV10", "program": "dft", "energy_above_hull_meV_per_atom": 184, "magnetic_order": "none"}, "notes_on_the_results": {"notes": ["Another cut of this face gives 0.18 J/m², as the mean of its two sides.", "Another cut of this face gives 0.2 J/m²."]}, "run_times": {"this_property": ["The learned potential PET-OMat, first guess at the structure, which DFT may not use (30 atoms): 10 s on 4 vCPUs (AMD EPYC).", "The learned potential PET-OMat, screening and relaxations of candidate slabs, 3 runs (at most 128 atoms): from 2.5 min (1 face) to 13 min (13 faces) on 16 vCPUs (AMD EPYC), summing to 22 min.", "r²SCAN+rVV10 relaxation in a fixed cell, 9 runs (cell with vacuum): from 56 s (90 atoms, 10 k-points, 8 steps) to 3.6 min (120 atoms, 6 k-points, 21 steps) on 16 vCPUs (Intel Xeon), summing to 18 min.", "r²SCAN+rVV10 single point, 19 runs: from 7 s (30 atoms, 48 k-points) to 94 s (180 atoms, 6 k-points, cell with vacuum) on 16 vCPUs (Intel Xeon), summing to 9.6 min.", "r²SCAN+rVV10 single point with band energies, 5 runs: from 11 s (30 atoms, 30 k-points, bands at 1 k-point) to 2.5 min (180 atoms, 6 k-points, bands at 17 k-points, cell with vacuum) on 16 vCPUs (Intel Xeon), summing to 6.9 min.", "r²SCAN+rVV10 single point with band energies (30 atoms, 24 k-points, bands at 1 k-point): 12 s on 4 vCPUs (Intel Xeon).", "HSE06 single point with band energies (30 atoms, 30 k-points, bands at 3 k-points): 35 s on 16 vCPUs (Intel Xeon).", "HSE06 single point, 4 runs (cell with vacuum): from 61 s (60 atoms, 4 k-points) to 1.8 min (120 atoms, 2 k-points) on 16 vCPUs (Intel Xeon), summing to 5.5 min.", "Together these used 17 vCPU-hours.", "These runs were for 5 cuts of its faces together."]}}